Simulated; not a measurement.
{"formula": "FrGdHgS3", "space_group": "Cmcm", "property": "refractive index and optical absorption", "method": {"name": "r²SCAN+rVV10 by independent particles, moved to HSE06's gap, without excitons, local fields, phonons or spin–orbit coupling", "program": "dft", "known_error": "We have no test on magnets, and in our tests on 54 other crystals with direct gaps over 1.2 eV, it missed the refractive index measured below the gap by 3% on average."}, "notes": ["In a magnet one shift for all transitions is crude, and those within an ion's own shell, which colour many such crystals, are missing. r²SCAN+rVV10 misplaces the f levels of Gd, so the transitions from or to them are unreliable.", "The onsets share the error of HSE06's gap. In our tests on 150 semiconductors to which it gave 1 to 4 eV, HSE06 missed the measured gap by 0.3 eV on average, and was up to about 1 eV too narrow in ionic ones.", "The remaining notes are on the crystal's structure and ground state.", "Nearly all the compounds of Fr from which the hull is built are copies of like elements' compounds, so a missing competing phase is likelier than usual.", "The gap in r²SCAN+rVV10 is typically 20 to 30% too narrow, by our tests.", "r²SCAN+rVV10 can choose the wrong magnetic order, or give one to a crystal that really has none."], "values": {"refractive_index_at_long_wavelengths": 2.3, "electronic_permittivity": 5.31, "refractive_index_at_589_nm": 2.43, "refractive_index_at_589_nm_by_polarisation": {"along a": 2.43, "along b": 2.33, "along c": 2.55}, "birefringence_at_long_wavelengths": 0.179, "birefringence_at_589_nm": 0.222, "abbe_number": 12, "onset_of_direct_absorption_at_1_per_μm_eV": 2.99, "onset_above_band_gap_eV": 0.06, "onset_of_direct_absorption_at_10_per_μm_eV": 3.74, "direct_absorption_at_589_nm_per_μm": 0, "efficiency_of_an_ideal_solar_cell_0.5_μm_thick_by_direct_absorption_percent": 4.7}, "structure": {"cell": {"a": 4.153, "b": 15.654, "c": 10.74}, "sites": [["Fr", "4c", 0, 0.2632, 0.25], ["Gd", "4a", 0, 0, 0], ["Hg", "4c", 0, 0.5531, 0.25], ["S", "4c", 0, 0.9474, 0.25], ["S", "8f", 0, 0.3824, 0.5404]], "relaxed_in": "r²SCAN+rVV10", "starting_structure": "a guess, made by putting other elements into a structure that a learned potential had relaxed, and scaling its cell"}, "ground_state": {"method": "r²SCAN+rVV10", "program": "dft", "energy_above_hull_meV_per_atom": 0, "magnetic_order": "antiferromagnetic"}, "notes_on_the_results": {"notes": ["Every transition is moved up by 0.61 eV, which makes the least direct gap 2.93 eV, as in HSE06. That is also its band gap.", "The transition across r²SCAN+rVV10's least direct gap is allowed: its Kane energy 2|p|²/m is 1.62 eV, as a mean over polarisations (4.9 along a, 0.00 along b and 0.00 along c). Another strong transition lies only 0.07 eV higher, and isn't counted.", "The polarisations' onsets lie close together: their spread, from where one reaches 1 per μm to where all do, is 0.08 eV.", "Up to 10 eV, the mean ε₂, smoothed by 0.1 eV, has peaks of 7.2 at 4.8 eV and 7.1 at 6.3 eV.", "Sunlight (AM1.5G) offers 2.3 mA/cm² above the band gap of 2.93 eV, of which a film 500 nm thick on a mirror, with no reflection at its front, absorbs 2.0. With only the radiative loss of a perfect absorber with that gap, a film's efficiency would be 4.7%."]}, "run_times": {"this_property": ["HSE06 single point (24 atoms, 6 k-points, spin-polarised): 42 s on 32 vCPUs (Intel Xeon).", "r²SCAN+rVV10 single point with independent-particle optics, 2 runs (24 atoms, 72 k-points, spin-polarised): 3.8 min (1 k-point for the optics, 93 empty bands) and 1.8 h (171 empty bands, k·p interpolation between the k-points) on 16 vCPUs (Intel Xeon).", "Together these used 31 vCPU-hours."]}}